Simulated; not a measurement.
{"formula": "PaPdGeH", "space_group": "P3m1", "property": "spin–orbit splittings at the band edges", "method": {"name": "r²SCAN with spin–orbit coupling", "program": "dft", "known_error": "In our tests on 11 semiconductors with no atom heavier than tellurium, r²SCAN's split-off energies were typically 5% under the measured ones (in Carrier and Wei, arXiv:cond-mat/0403409), while its gaps are usually too narrow, and its spin splittings have had only one test against measurement (Sakano et al., arXiv:1205.3005)."}, "notes": ["The bands, and so the gap, were made self-consistent with spin–orbit coupling, with no atom moved.", "Coordinates of k are in the reciprocal axes of the conventional cell.", "The remaining notes are on the crystal's structure and ground state.", "Few compounds of Pa have been made, so a missing competing phase is likelier than usual.", "The ground state's two gaps alone don't show whether spin–orbit coupling has inverted the bands."], "caution": "Some of these results are doubtful; see the notes after them.", "structure": {"cell": {"a": 4.244, "c": 4.003}, "sites": [["Pa", "1a", 0, 0, 0], ["Pd", "1b", "1/3", "2/3", 0.4371], ["Ge", "1c", "2/3", "1/3", 0.5531], ["H", "1b", "1/3", "2/3", 0.9953]], "relaxed_in": "r²SCAN", "starting_structure": "a calculated one from the Alexandria database"}, "values": {"r²SCAN_gap_without_the_coupling_eV": 0.21, "r²SCAN_gap_with_the_coupling_eV": 0.12, "valence_top_at": "near k = (0.44, 0, 0.02)", "conduction_bottom_at": "near k = (0.18, 0.08, 0.08)", "valence_spin_splitting_meV": 32, "valence_spin_splitting_coefficient_α_eV_Å": 0.23, "conduction_spin_splitting_meV": 110}, "ground_state": {"method": "r²SCAN", "program": "dft", "energy_above_hull_meV_per_atom": 0, "magnetic_order": "none"}, "notes_on_the_results": {"notes": ["In so narrow a gap the coupling may have inverted the bands, which this calculation doesn't check.", "r²SCAN's gap with the coupling, 0.12 eV, is well under HSE06's with spin–orbit coupling, 0.32, which can make the spin splittings many times too large.", "Without the coupling, neither edge is a threefold level that lies clear of the other bands, so no split-off energy is given.", "Spins at the valence edge: the band's two branches lie 32 meV apart. The edge lies 0.100 Å⁻¹ from M, where time reversal makes them meet, and 9.9 meV higher than the band there. Near M they part by 2αk, with a linear coefficient α of 0.23 eV Å roughly along [2 1 −3], 0.08 along [0 1 0], and next to nothing at right angles to both. The edge's offset is partly in a direction with less splitting, and parts the levels only as 0.071 Å⁻¹ would at the largest α. The spins keep mostly to one axis, along [0 1 0]. Their component along it makes up 91% of their squared length, with each direction of k weighted by its splitting squared. The points that are equivalent to it, or nearly, have other axes, and over them all the share is 45%. Rashba's pattern makes up 76% of the spins' squared length, with the same weights.", "Spins at the conduction edge: the band's two branches lie 113 meV apart. The edge is a valley away from the k-points at which time reversal makes them meet, so it has no linear coefficient. Of such points the band comes nearest to the edge at Γ, 76 meV higher, near which its branches part by 2αk, with α of 0.07 eV Å across [0 0 1] and next to nothing along it.", "The remaining notes are on the crystal's structure and ground state.", "In r²SCAN, a gap as narrow as this crystal's is often half the real one, or less."]}, "run_times": {"this_property": ["r²SCAN+SOC single point with band energies (4 atoms, 336 k-points, with a search for the band edges over many further k-points): 29 s on 4 vCPUs (Intel Xeon)."]}}